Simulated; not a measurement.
{"formula": "PON", "space_group": "P3_2", "property": "Bader charges", "method": {"name": "r²SCAN, with Bader's analysis of the density", "program": "our DFT code", "known_error": "In our tests on over 100 crystals, our DFT code's and VASP's mean charges of an element differed by 0.01 e in the median, and by about 0.3 e at most, in perchlorates, where our DFT code's match a calculation with all the electrons."}, "notes": ["A Bader charge is not an oxidation state: in a salt it's usually smaller, and in an alloy it also counts how the atoms share the space.", "Our own script averages the atoms' charges, and gives any maximum of the density on a bond between two like atoms of a non-metal or metalloid to those atoms.", "The remaining notes are on the crystal's structure and ground state.", "The gap in r²SCAN is typically 20 to 30% too narrow, by our tests."], "structure": {"cell": {"a": 4.713, "c": 5.229}, "sites": [["P", "3a", 0.0132, 0.4722, 0], ["O", "3a", 0.4255, 0.2856, 0.4344], ["N", "3a", 0.12, 0.7333, 0.2167]], "relaxed_in": "r²SCAN", "starting_structure": "a calculated one from the Alexandria database"}, "values": {"mean_charges_e": {"P": 3.81, "O": -1.61, "N": -2.2}, "mean_basin_volumes_Å3": {"P": 3.0, "O": 13.6, "N": 16.9}}, "ground_state": {"method": "r²SCAN", "program": "our DFT code", "energy_above_hull_meV_per_atom": 27, "magnetic_order": "none"}, "notes_on_the_results": {"notes": ["The remaining notes are on the crystal's structure and ground state.", "The crystal lies 27 meV per atom above another structure of this formula, one from the Materials Project in space group I2_12_12_1."]}, "run_times": {"this_property": ["Our DFT code, r²SCAN single point with Bader charges (9 atoms, 448 k-points): 13 s on 4 vCPUs (AMD EPYC)."]}}